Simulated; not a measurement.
{"formula": "Ba2YNbO6", "space_group": "Fm-3m", "property": "core-level shift in X-ray photoemission", "of": {"line": "Y 3d", "reference": "yttrium, in space group 194"}, "method": {"name": "r²SCAN without spin–orbit coupling, with a core electron taken out of one atom in a supercell of 40 atoms, and the valence electrons relaxed (ΔSCF). Our own script subtracts the reference crystal's result", "program": "VASP 6.6.1, with our DFT code and pydefect 0.10.1 for a charged supercell's images", "known_error": "In our tests on 16 lines of oxides with a gap, 11 shifts were 0.4 to 1.5 eV above the measured ones, by 1.1 on average, and the others, which were Ti's and those of the narrow-gap Bi₂O₂Se, were up to 0.8 below them."}, "notes": ["The hole leaves the supercell charged. The screening part includes a correction of +0.55 eV for its periodic images, with the electrons' permittivity of 4.4 that our DFT code gives in r²SCAN.", "Counted from the valence band's top, as the known error's measurements of such crystals are too, a shift tells as much of that top as of the atom's charge. Counted from the Fermi level, as most spectra are, the line would lie higher by up to that top's real distance from the conduction band. The top is r²SCAN's, whose error differs between kinds of state, so a small shift between two crystals with unlike tops may be the functional's.", "A positive shift is a higher binding energy than the reference's. The initial-state part is from the level's depth in the ground state, and the screening part is positive where the hole is screened less well than in the reference. Satellites, vibrations and surfaces are left out.", "The level's depth is from the crystal's own cell, and the screening part from two runs of the supercell with the same settings, with the hole and without. There the hole's atom is a species of its own, and the others may have softer PAW files.", "The reference was calculated at its measured structure.", "The remaining notes are on the crystal's structure and ground state.", "In a wide-gap oxide of Ti, V, Nb, Ta, Mo or W, the gap in r²SCAN is typically 0 to 15% below the measured edge of absorption, by our tests."], "values": {"binding_energy_from_the_valence_band_top_eV": 154.37, "binding_energy_shift_eV": -1.43, "initial_state_part_eV": -3.81, "screening_part_eV": 2.38, "counted_from": "the valence band's top", "reference_counted_from": "the Fermi level"}, "structure": {"cell": {"a": 8.46}, "sites": [["Ba", "8c", 0.25, 0.25, 0.25], ["Y", "4a", 0, 0, 0], ["Nb", "4b", 0.5, 0.5, 0.5], ["O", "24e", 0.2641, 0, 0]], "relaxed_in": "r²SCAN", "starting_structure": "a measured one from the Crystallography Open Database"}, "ground_state": {"method": "r²SCAN", "program": "our DFT code", "energy_above_hull_meV_per_atom": 0, "magnetic_order": "none"}, "run_times": {"this_property": ["Our DFT code, r²SCAN DFPT permittivity and Born charges with their ground state (10 atoms, 4×4×4 k-mesh, 4×4×4 k-mesh for the field's response in a reduced basis): 1.8 min on 4 vCPUs (Intel Xeon).", "pydefect, image-charge correction: 2 s on 4 vCPUs (AMD EPYC).", "Its runs, timed or not, include those on its reference."]}}